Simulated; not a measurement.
{"formula": "MnPd9Bi2", "space_group": "P4/mmm", "property": "magnetic ground state among collinear orders", "method": {"name": "r²SCAN", "program": "dft", "known_error": "On metals of V to Ni other than oxides and halides in our tests, it told rightly whether a magnet has a net moment or is an antiferromagnet in 82 of 96, made strong magnets' net moments 14% too large on average, and gave moments to 13 of 22 that have no magnetic order. Its competing phases and elements may have used any of our builds. Put on one zero, their energies agreed within 0.13 meV per atom in nine of ten, but about one magnetic run in fifty ended in another state."}, "notes": ["The moments are spins alone, and a site's is that within a sphere whose radius is about 0.4 of its atom's shortest bond.", "A label such as Pd1 counts that element's sites, in the structure's order.", "The values with spin–orbit coupling rest on a further run, with no atom moved and the spins started along c. All the others leave it out.", "Plain r²SCAN's moments in the antiferromagnetic metals that we tested were about right where the measured ones are large, but 1 to 2 μB too high where those are about 2 μB or less. Plain r²SCAN also gives moments, small or large, to many metals that have no magnetic order."], "caution": "Some of these results are doubtful; see the notes after them.", "structure": {"cell": {"a": 4.036, "c": 12.106}, "sites": [["Mn", "1a", 0, 0, 0], ["Pd", "1c", 0.5, 0.5, 0], ["Pd", "2e", 0, 0.5, 0.5], ["Pd", "2h", 0.5, 0.5, 0.3334], ["Pd", "4i", 0, 0.5, 0.1562], ["Bi", "2g", 0, 0, 0.3216]], "relaxed_in": "r²SCAN", "starting_structure": "a calculated one from the Alexandria database"}, "values": {"magnetic_order": "antiferromagnetic", "kind_of_order_is_decided_in_this_method": false, "net_moment_μB_per_formula_unit": 0.0, "site_moments_μB": {"Mn": [4.27, -4.27], "Pd1": [0.11, -0.11], "Pd4": [0.07, -0.07]}, "with_spin_orbit": {"sizes_of_spin_moments_μB": {"Mn": 4.27}}, "without_it_on_the_same_k_points": {"sizes_of_spin_moments_μB": {"Mn": 4.28}}, "list_of_orders": [{"order": "the ground state's order (spins opposed in none of the Mn–Mn pairs at 4.04 Å and all at 12.11 Å)", "energy_meV_per_magnetic_atom": -3.8}, {"order": "parallel spins", "energy_meV_per_magnetic_atom": 0}, {"order": "spins opposed in half of the Mn–Mn pairs at 4.04 Å and all at 12.11 Å", "energy_meV_per_magnetic_atom": 1.2}, {"order": "spins opposed in half of the Mn–Mn pairs at 4.04 Å and none at 12.11 Å", "energy_meV_per_magnetic_atom": 2.7}, {"order": "spins opposed in all of the Mn–Mn pairs at 4.04 Å and none at 12.11 Å", "energy_meV_per_magnetic_atom": 27}]}, "ground_state": {"method": "r²SCAN", "program": "dft", "energy_above_hull_meV_per_atom": 0}, "notes_on_the_results": {"notes": ["By their coarse meshes of k-points, the list's energies can be several meV off.", "The magnetic order is undecided, since the lowest states are too close to rank with confidence. One of them has a net moment of 4.9 μB per formula unit, and the values are for another. Spins are parallel out to 11.42 Å, and opposed in 1/3 of the Mn–Mn pairs at 12.11 Å and in half at 12.76 Å. The spins form alternating (001) layers, 12.1 Å apart.", "This is the lowest state found from seven collinear starts. The list's distances and energies, per Mn, are from rougher runs with fewer k-points, on the structure relaxed from parallel spins. With the full k-points, and relaxed only where that promised a gain, this state lies 3.2 meV per Mn below parallel spins. Relaxing this order promised next to no gain, so its structure is the one to which the parallel start relaxed. The list leaves out further states, from +16.0 up."]}}